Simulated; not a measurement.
{"formula": "VPd6Cd", "space_group": "P4/mmm", "property": "electric field gradients and quadrupole couplings", "method": {"name": "r²SCAN", "program": "our DFT code", "known_error": "In our tests on 74 crystals, none a known magnet or with a U, 83 quadrupole couplings lay typically 10% from the measured ones, but small ones can be far off, and in four salts with nearly degenerate d orbitals Fe's Mössbauer splittings were mostly 1.6 to 3 times too large."}, "notes": ["The gradients are for atoms at rest. Vzz is the tensor's principal value of largest size. A coupling is the size of eQVzz/h, for the isotope's tabulated quadrupole moment Q (Stone, IAEA, INDC(NDS)-0833, 2021). A site's number counts its element's sites in the structure's order.", "The gradients are those of the magnetic state, whose order, uneven filling of the orbitals or slight distortion can give a site a gradient or an asymmetry that the structure's symmetry forbids. Where it makes a site's atoms differ, the largest is given. An NQR line leaves out the hyperfine field of that order, which would split it.", "The remaining notes are on the crystal's structure and ground state.", "r²SCAN can give a metal moments that are too large, or that the real one lacks, and can choose the wrong order."], "caution": "Some of these results are doubtful; see the notes after them.", "values": {"sites": {"V": {"Vzz_1e21_V_per_m2": 1.97, "asymmetry": 0.0, "Vzz_axis": "along c", "isotope": "51V", "quadrupole_coupling_size_MHz": 2.47, "highest_NQR_line_MHz": 0.53}, "Pd1": {"Vzz_1e21_V_per_m2": -7.08, "asymmetry": 0.0, "isotope": "105Pd", "quadrupole_coupling_size_MHz": 113, "highest_NQR_line_MHz": 33.9}, "Pd2": {"Vzz_1e21_V_per_m2": -2.12, "asymmetry": 0.0, "isotope": "105Pd", "quadrupole_coupling_size_MHz": 33.8, "highest_NQR_line_MHz": 10.1}, "Pd3": {"Vzz_1e21_V_per_m2": -5.63, "asymmetry": 0.4, "isotope": "105Pd", "quadrupole_coupling_size_MHz": 89.9, "highest_NQR_line_MHz": 26.2}, "Cd": {"Vzz_1e21_V_per_m2": 1.93, "asymmetry": 0.0}}}, "structure": {"cell": {"a": 3.922, "c": 7.878}, "sites": [["V", "1a", 0, 0, 0], ["Pd", "1c", 0.5, 0.5, 0], ["Pd", "1d", 0.5, 0.5, 0.5], ["Pd", "4i", 0, 0.5, 0.2358], ["Cd", "1b", 0, 0, 0.5]], "relaxed_in": "r²SCAN", "starting_structure": "a calculated one from the Alexandria database"}, "ground_state": {"method": "r²SCAN", "program": "our DFT code", "energy_above_hull_meV_per_atom": 0, "magnetic_order": "antiferromagnetic"}, "notes_on_the_results": {"notes": ["By Löwdin's projections, V's d orbitals hold 3.67 electrons, and dxy + dx²−y² − (dxz + dyz)/2 − dz² is +0.13, with z along the axis of Vzz. These counts move charge from anions to cations, so they compare only between sites with like neighbours, and to about 0.03 electron. A positive imbalance makes Vzz more positive, but uneven p orbitals, which aren't counted, often outweigh it.", "The gradient at Pd1, Pd2 and Pd3 is what is left of large parts that cancel. In our repeats of gradients over 0.3 × 10²¹ V/m² that passed our other checks, our DFT code's and VASP's sizes differed by over a quarter at 3 of 36 sites of Pd and 12 of 55 of Pt.", "At Pd1, Pd2, Pd3 and Cd, a coarser mesh of k-points may change the gradient by up to a quarter, or by 0.04 × 10²¹ V/m² where it is small."]}, "run_times": {"this_property": ["Our DFT code, r²SCAN single point with electric field gradients, 2 runs (16 atoms, spin-polarised): 1.9 min (800 k-points) and 3.4 min (392 k-points) on 16 vCPUs (Intel Xeon).", "Our DFT code, r²SCAN single point (16 atoms, 392 k-points, spin-polarised): 60 s on 16 vCPUs (Intel Xeon).", "Together these used 1.7 vCPU-hours."]}}